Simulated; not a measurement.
{"formula": "C10H10CdCl4N2", "space_group": "C2/c", "property": "band gap under pressure", "method": {"name": "r²SCAN+rVV10, from cells of slightly less and more volume with the shape and atoms relaxed, at 0 K", "program": "dft", "known_error": "In our tests of r²SCAN on nine mostly stiff crystals without moments, the gap's dE/d ln V was on average 1.0 eV from the measured one and its dE/dP 7 meV per GPa, though a soft crystal's error per GPa can be many times that."}, "notes": ["Its molecules, chains or layers are only weakly bound to one another, so the modulus, and any slope per GPa, is rough.", "The remaining notes are on the crystal's structure and ground state.", "The gap in r²SCAN+rVV10 is typically 20 to 30% too narrow, by our tests."], "caution": "Some of these results are doubtful; see the notes after them.", "values": {"gap_slope_with_pressure_meV_per_GPa": 23.8, "gap_slope_with_log_volume_eV": -0.56, "least_direct_gap_slope_with_log_volume_eV": -0.63, "hydrostatic_bulk_modulus_GPa": 23.6}, "structure": {"cell": {"a": 15.44, "b": 12.705, "c": 6.924, "beta": 114.17}, "sites": [["N", "8f", 0.2287, 0.0864, 0.1436], ["H", "8f", 0.0485, 0.2494, 0.9065], ["H", "8f", 0.0755, 0.0857, 0.3244], ["H", "8f", 0.2131, 0.2446, 0.1868], ["H", "8f", 0.2031, 0.411, 0.74], ["H", "8f", 0.2399, 0.0732, 0.6016], ["Cd", "4e", 0, 0.4162, 0.25], ["C", "8f", 0.0481, 0.0825, 0.8351], ["C", "8f", 0.0875, 0.1762, 0.94], ["C", "8f", 0.1021, 0.0098, 0.3954], ["C", "8f", 0.1785, 0.1759, 0.0959], ["C", "8f", 0.1933, 0.0056, 0.5496], ["Cl", "8f", 0.1053, 0.4389, 0.0258], ["Cl", "8f", 0.1153, 0.2768, 0.4924]], "relaxed_in": "r²SCAN+rVV10", "starting_structure": "a measured one from the Crystallography Open Database"}, "ground_state": {"method": "r²SCAN+rVV10", "program": "dft", "energy_above_hull_meV_per_atom": 182, "band_gap_eV": 2.12, "magnetic_order": "none"}, "notes_on_the_results": {"notes": ["With 2% less and more volume (steps of 0.02 in ln V), and the shape and atoms relaxed, the pressure changes by +0.50 and −0.44 GPa, which is a bulk modulus of 23.6 GPa. Each 1% of volume changes a by 0.42%, b by 0.24% and c by 0.56%, and the angles too.", "The r²SCAN+rVV10 gap changes by +8 meV when squeezed and by −14 meV when stretched, so dE/d ln V is −0.56 eV and dE/dP is 23.8 meV per GPa. The two sides differ, so that slope is rough.", "The least direct gap changes by +10 meV when squeezed and by −15 meV when stretched, so its dE/d ln V is −0.63 eV and its dE/dP is 26.5 meV per GPa.", "A slope of under 1 eV in the volume is within the method's error, so even its sign is unsure."]}, "run_times": {"this_property": ["r²SCAN+rVV10 relaxation in a fixed cell, 9 runs (54 atoms, 75 k-points): from 26 s (5 steps) to 85 s (7 steps) on 16 vCPUs, summing to 7.6 min.", "r²SCAN+rVV10 single point with band energies, 3 runs (54 atoms, 18 k-points): from 17 s (bands at 29 k-points) to 22 s (bands at 43 k-points) on 16 vCPUs (Intel Xeon), summing to 60 s.", "Together these used 2.3 vCPU-hours."]}}